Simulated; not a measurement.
{"formula": "Ba5Os3O15Cl", "space_group": "P6_3cm", "property": "refractive index and optical absorption", "method": {"name": "r²SCAN by independent particles, moved to HSE06's gap, without excitons, local fields, phonons or spin–orbit coupling", "program": "dft", "known_error": "We have no test on magnets, and in our tests on 54 other crystals with direct gaps over 1.2 eV, it missed the refractive index measured below the gap by 3% on average."}, "notes": ["Spin–orbit coupling, which is left out, may change the gap and this spectrum.", "The onsets share the error of HSE06's gap. In our one test on a magnet of a 4d or 5d metal HSE06's gap was about 2 eV wider than the measured one, and in 44 magnetic insulators of 3d metals it missed by 0.7 eV on average.", "The remaining notes are on the crystal's structure and ground state.", "With spin–orbit coupling a gap in r²SCAN is usually too narrow, so it needn't be nearer the real one than the gap without.", "The magnetic orders were compared without spin–orbit coupling, which is strong on Os, and can change which is lowest.", "r²SCAN can choose the wrong magnetic order, or give one to a crystal that really has none."], "caution": "Some of these results are doubtful; see the notes after them.", "structure": {"cell": {"a": 10.954, "c": 7.853}, "sites": [["Ba", "4b", "1/3", "2/3", 0], ["Ba", "6c", 0.2639, 0, 0.2337], ["Os", "6c", 0.3886, 0, 0.7866], ["Cl", "2a", 0, 0, 0.4538], ["O", "6c", 0.2947, 0, 0.6109], ["O", "12d", 0.13, 0.5527, 0.2555], ["O", "12d", 0.1312, 0.3889, 0.9332]], "relaxed_in": "r²SCAN", "starting_structure": "a calculated one from the Materials Project"}, "values": {"refractive_index_at_long_wavelengths": 2.05, "electronic_permittivity": 4.22, "refractive_index_at_589_nm": 2.15, "refractive_index_at_589_nm_by_polarisation": {"across c": 2.17, "along c": 2.1}, "birefringence_at_long_wavelengths": 0.056, "birefringence_at_589_nm": 0.068, "abbe_number": null, "onset_of_direct_absorption_at_1_per_μm_eV": 2.46, "onset_above_band_gap_eV": 0.15, "onset_of_direct_absorption_at_10_per_μm_eV": 4.44, "direct_absorption_at_589_nm_per_μm": 0, "efficiency_of_an_ideal_solar_cell_0.5_μm_thick_by_direct_absorption_percent": 9.0}, "ground_state": {"method": "r²SCAN", "program": "dft", "energy_above_hull_meV_per_atom": 0, "magnetic_order": "ferromagnetic", "kind_of_order_is_decided_in_this_method": false}, "notes_on_the_results": {"notes": ["Every transition is moved up by 1.29 eV, which makes the least direct gap 2.41 eV, as in HSE06. The band gap in HSE06 is 2.30 eV, and without a phonon or the flip of a spin nothing is absorbed between the two.", "The transition across r²SCAN's least direct gap, at K, is weak: its Kane energy 2|p|²/m is 0.04 eV, as a mean over polarisations (0.05 across c and 0.00 along c). That is summed over the 3 transitions within about 0.03 eV of the lowest. The first transition at that point whose mean Kane energy is 1 eV or more lies 2.10 eV higher.", "The polarisations' onsets lie close together: their spread, from where one reaches 1 per μm to where all do, is 0.06 eV.", "Up to 9 eV, the mean ε₂, smoothed by 0.1 eV, has 5 peaks, of which the lowest in energy and the most prominent are 0.75 at 2.7 eV, 4.7 at 4.6 eV, 4.6 at 5.3 eV and 4.6 at 7.0 eV.", "The mean index rises by 0.1681 from 656 to 486 nm, for an Abbe number of 6.8, which doesn't count, since the crystal absorbs at or near those wavelengths.", "Sunlight (AM1.5G) offers 8.9 mA/cm² above the band gap of 2.30 eV, of which a film 500 nm thick on a mirror, with no reflection at its front, absorbs 4.9 by direct transitions. With only the radiative loss of a perfect absorber with that gap, a film's efficiency would be 9.0%. That is as uncertain as the absorption near the edge.", "The shift exceeds the gap that it corrects, so the strength of the absorption near the edge is uncertain. Where that absorption is strong, the index is uncertain too, even at long wavelengths. In a magnet one shift for all transitions is crude, and those within an ion's own shell, which colour many such crystals, are missing. If p, d or f levels of Os form a band edge, spin–orbit coupling mixes them, which can brighten a weak or forbidden transition, though not one that parity forbids.", "The remaining notes are on the crystal's structure and ground state.", "The magnetic order is undecided, since the lowest states are too close to rank with confidence.", "The ground state's band edges weren't searched for again with spin–orbit coupling, so its gap with that may be too wide.", "Without a U, the gap in r²SCAN of a compound with moments on an open d shell can be several times too narrow."]}, "run_times": {"this_property": ["HSE06 single point with band energies (48 atoms, 12 k-points, bands at 4 k-points, spin-polarised): 2.0 min on 32 vCPUs (AMD EPYC).", "r²SCAN single point with independent-particle optics (48 atoms, 80 k-points, 441 bands, k·p interpolation between the k-points, spin-polarised): 3.2 min on 16 vCPUs (AMD EPYC).", "r²SCAN single point with independent-particle optics (48 atoms, 80 k-points, 1 k-point for the optics, 144 empty bands, spin-polarised): 1.8 min on 16 vCPUs (AMD EPYC).", "Together these used 2.4 vCPU-hours."]}}